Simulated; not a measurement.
{"formula": "Ag6InBi", "space_group": "P-6m2", "property": "electric field gradients and quadrupole couplings", "method": {"name": "r²SCAN", "program": "dft", "known_error": "In our tests on 74 crystals, 83 quadrupole couplings of various elements lay typically 10% from the measured ones, and within 25% four times in five, though small ones can be far off."}, "notes": ["The gradients are for atoms at rest. Vzz is the tensor's principal value of largest size. A coupling is the size of eQVzz/h, for the isotope's tabulated quadrupole moment Q (Stone, IAEA, INDC(NDS)-0833, 2021, and for Bi arXiv:2503.19488). A site's number counts its element's sites in the structure's order. The gradients are calculated with harder PAW data than usual, which can change the gradients at elements other than Bi by about a tenth.", "Spin–orbit coupling is left out, which can move the gradients at and beside In and Bi. In our tests it moved some heavy elements' by next to nothing, and Bi's in Bi₂Se₃ by over half."], "caution": "Some of these results are doubtful; see the notes after them.", "values": {"sites": {"Ag1": {"Vzz_1e21_V_per_m2": 0.61, "asymmetry": 0.34}, "Ag2": {"Vzz_1e21_V_per_m2": -1.9, "asymmetry": 0.0}, "In": {"Vzz_1e21_V_per_m2": -0.52, "asymmetry": 0.0, "isotope": "115In", "quadrupole_coupling_size_MHz": 9.66, "highest_NQR_line_MHz": 1.61}, "Bi": {"Vzz_1e21_V_per_m2": -15.1, "asymmetry": 0.0, "Vzz_axis": "along c", "isotope": "209Bi", "quadrupole_coupling_size_MHz": 154, "highest_NQR_line_MHz": 25.7}}}, "structure": {"cell": {"a": 6.12, "c": 4.812}, "sites": [["Ag", "3j", 0.5095, 0.4905, 0], ["Ag", "3k", 0.8322, 0.1678, 0.5], ["In", "1a", 0, 0, 0], ["Bi", "1d", "1/3", "2/3", 0.5]], "relaxed_in": "r²SCAN", "starting_structure": "a calculated one from the Alexandria database"}, "ground_state": {"method": "r²SCAN", "program": "dft", "energy_above_hull_meV_per_atom": 58, "magnetic_order": "none"}, "notes_on_the_results": {"notes": ["At Bi, a coarser mesh of k-points changes the gradient by 8%.", "By Löwdin's projections, Bi's p orbital along the axis of Vzz holds 1.31 electrons, and the two across it 1.22 each on average. These counts move charge from anions to cations, so they compare only between sites with like neighbours, and to about 0.03 electron. In our tests an imbalance of under 0.2 electron followed the gradient poorly.", "At Ag1, Ag2 and In, a coarser mesh of k-points may change the gradient by up to a quarter, or by 0.04 × 10²¹ V/m² where it is small."]}, "run_times": {"this_property": ["r²SCAN single point with electric field gradients (8 atoms, 3,332 k-points, 800 eV cutoff): 27 s on 16 vCPUs (AMD EPYC).", "r²SCAN single point with electric field gradients (8 atoms, 1,573 k-points, 800 eV cutoff): 66 s on 4 vCPUs (AMD EPYC).", "r²SCAN single point (8 atoms, 640 k-points): 20 s on 4 vCPUs (AMD EPYC).", "Together these used 13 vCPU-minutes."]}}